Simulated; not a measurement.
{"formula": "Zr2Co21B6", "space_group": "Fm-3m", "property": "vacancy", "of": {"defect": "Co vacancy", "site": ["Co", "32f", 0.3865, 0.3865, 0.3865], "charge": 0}, "method": {"name": "r²SCAN supercell, relaxed in a fixed cell", "program": "dft", "known_error": "In 25 pure metals the vacancy's energy was 0.3 eV from the measured one on average and up to 1.1 eV off; no alloy or metallic compound was checked, and of magnetic compounds only two oxides, whose O vacancies were 0.3 and 0.9 eV too high."}, "notes": ["It is in a ferromagnetic supercell of 116 atoms that repeats every 10.5 Å.", "An element's sites are numbered in the order in which the structure lists them.", "The remaining notes are on the crystal's structure and ground state.", "r²SCAN puts the magnetic metals Cr, Fe and Co too low in energy beside many of their compounds, so one that has been made can seem unstable, most of all where that element is among its competing phases.", "r²SCAN can give a metal moments that are too large, or that the real one lacks, and can choose the wrong order."], "caution": "Some of these results are doubtful; see the notes after them.", "structure": {"cell": {"a": 10.542}, "sites": [["Zr", "8c", 0.25, 0.25, 0.25], ["Co", "4a", 0, 0, 0], ["Co", "32f", 0.3865, 0.3865, 0.3865], ["Co", "48h", 0, 0.1717, 0.1717], ["B", "24e", 0.2704, 0, 0]], "relaxed_in": "r²SCAN", "starting_structure": "a measured one from the Crystallography Open Database"}, "values": {"formation_energy_with_its_atom_put_in_its_element_eV": 1.11, "the_same_with_no_atom_moved_eV": 1.59, "element_as": "ferromagnetic fcc Co (space group Fm-3m, lower in r²SCAN than its usual form)", "change_of_net_moment_muB": -1.2}, "ground_state": {"method": "r²SCAN", "program": "dft", "energy_above_hull_meV_per_atom": 55, "magnetic_order": "ferromagnetic"}, "notes_on_the_results": {"notes": ["Of the sites that DFT relaxed, the cheapest is Co2.", "Relaxing moves the nearest atoms: 3 B by 0.08 Å outwards; 3 Co by 0.16 Å inwards; 1 Zr by 0.33 Å inwards.", "A learned potential (PET-OMat) gave DFT its first guesses, and found no other low minimum by pushing the atoms around this vacancy. From the undistorted crystal, DFT reached the same energy. Also relaxed: Co1, 0.25 eV higher (its largest move is Co's 0.02 Å); Co3, 0.91 eV higher (its largest move is Co's 0.09 Å). That comparison is only on the relaxation's coarser k-points.", "The crystal lies above a mixture that has elemental Co, so Co's chemical potential in it may be above the element's, which would raise the energy by as much."]}, "run_times": {"this_property": ["Choice of a supercell: 2 s on 16 vCPUs (AMD EPYC).", "The learned potential PET-OMat, relaxations of a supercell with a vacancy (115 atoms, 3 defect positions): 61 s on 16 vCPUs (AMD EPYC).", "r²SCAN relaxation in a fixed cell, 5 runs (3×3×3 k-mesh, spin-polarised): from 73 s (115 atoms, 4 steps) to 6.9 min (115 atoms, 6 steps) on 16 vCPUs (AMD EPYC), summing to 24 min.", "r²SCAN single point, 5 runs (spin-polarised): from 39 s (29 atoms, 8×8×8 k-mesh) to 11 min (115 atoms, 128 k-points) on 16 vCPUs (AMD EPYC), summing to 21 min.", "r²SCAN single point (29 atoms, 108 k-points, spin-polarised): 26 s on 4 vCPUs (AMD EPYC).", "Together these used 12 vCPU-hours.", "Its runs, timed or not, include those on the perfect crystal, but not any shared ones behind its element's energy."]}}